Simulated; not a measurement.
{"formula": "Rb2PdF6", "space_group": "P6_3mc", "property": "lattice thermal conductivity", "of": {"temperature_K": 300}, "method": {"name": "the phonons' Boltzmann equation with three-phonon, four-phonon and isotope scattering, and wave-like tunnelling between branches, on forces from r²SCAN", "program": "The DFT code, phono3py 4.13 and FourPhonon 1.3, with our own scripts for the force constants", "known_error": "In our test of r²SCAN near 300 K on 7 crystals with such strongly damped phonons, it was typically a factor of 1.4 from the measured value, and mostly too low."}, "notes": ["The crystal is taken as perfectly ordered, and any mixing of its elements on one kind of site, as in a solid solution, would usually lower the conductivity, and greatly if their masses differ widely.", "The conductivity is a mean over directions, for the perfect lattice as it is at 0 K, whether or not that survives to this temperature.", "The force constants were fitted to the forces in 78 randomly displaced supercells, with Born charges found by perturbation theory with r²SCAN.", "The strongest bonds set the cubic forces' share, which says little of a loosely held atom.", "The carriers' medians are weighted by the heat that each mode carries, and that of the free path needn't be the product of the other two. These medians follow whichever modes still carry the heat, so more scattering can raise them.", "Branches are counted from the lowest at each wavevector.", "The phonons' mesh has 405 wavevectors, and a listed mode's share of the heat is that of all its equivalent wavevectors together. The modes nearest Γ also stand for the longer waves that the mesh misses, so their shares, and those of the lowest frequencies, depend on the mesh. The four-phonon rates are sampled at random, so the lifetime and share of a mode that is scattered mostly that way can be far off.", "Tunnelling between branches is in the conductivity, and is left out of the shares of the heat and of the medians.", "An element's sites are numbered in the order in which the structure lists them.", "Wavevectors q are in the reciprocal axes of the conventional cell.", "The remaining notes are on the crystal's structure and ground state.", "In our tests on compounds of Rh, Ir, Pd, Pt or Au with oxygen or a halogen, the gap in r²SCAN was typically 30 to 50% narrower than HSE06's, which may itself be too wide."], "caution": "Some of these results are doubtful; see the notes after them.", "values": {"conductivity_W_per_m_K": 0.73, "conductivity_by_axis_W_per_m_K": {"a": 0.78, "b": 0.78, "c": 0.62}, "isotopically_pure_conductivity_W_per_m_K": 0.73, "conductivity_in_100_nm_grains_W_per_m_K": 0.68, "conductivity_by_axis_within_one_100_nm_grain_W_per_m_K": {"a": 0.72, "b": 0.72, "c": 0.58}, "frequency_below_which_heat_is_carried_in_100_nm_grains_cm-1": {"50%": 42, "90%": 73}, "percent_of_heat_by_the_lowest_three_branches_in_100_nm_grains": 62, "lattice_thermal_diffusivity_mm2_per_s": 0.34, "isochoric_heat_capacity_MJ_per_m3_K": 2.14, "heat_carriers": {"median_free_path_nm": 5.6, "median_speed_km_per_s": 1.6, "median_lifetime_ps": 3.4, "percent_of_heat_capacity_that_carries_half_the_heat": 1.6}, "frequency_below_which_heat_is_carried_cm-1": {"50%": 40, "90%": 71}, "percent_of_heat_by_frequency_cm-1": {"0 to 20": 11, "20 to 40": 39, "40 to 60": 36, "60 to 80": 7, "80 to 100": 2, "100 to 120": 2, "over 120": 4}, "percent_of_heat_by_branch": {"1": 18, "2": 22, "3": 24, "4": 12, "5": 11, "6": 2, "7 to 54": 11}, "modes_that_carry_the_most_heat": [{"branch": 3, "at": "q = (1/9, 0, 0)", "equivalent_wavevectors": 6, "frequency_cm-1": 23, "speed_km_per_s": 3.1, "lifetime_ps": 9.5, "percent_of_heat": 6.1}, {"branch": 3, "at": "q = (1/9, 0, 1/5)", "equivalent_wavevectors": 12, "frequency_cm-1": 30, "speed_km_per_s": 2.9, "lifetime_ps": 5.3, "percent_of_heat": 5.2}, {"branch": 2, "at": "q = (1/9, 0, 0)", "equivalent_wavevectors": 6, "frequency_cm-1": 12, "speed_km_per_s": 1.7, "lifetime_ps": 14, "percent_of_heat": 2.8}, {"branch": 1, "at": "q = (1/9, 0, 1/5)", "equivalent_wavevectors": 12, "frequency_cm-1": 17, "speed_km_per_s": 1.7, "lifetime_ps": 7.3, "percent_of_heat": 2.4}, {"branch": 2, "at": "q = (1/9, 0, 1/5)", "equivalent_wavevectors": 12, "frequency_cm-1": 17, "speed_km_per_s": 1.7, "lifetime_ps": 7.3, "percent_of_heat": 2.4}, {"branch": 4, "at": "q = (2/9, 0, 1/5)", "equivalent_wavevectors": 12, "frequency_cm-1": 48, "speed_km_per_s": 2.5, "lifetime_ps": 4.0, "percent_of_heat": 2.3}, {"branch": 1, "at": "q = (1/9, 0, 0)", "equivalent_wavevectors": 6, "frequency_cm-1": 12, "speed_km_per_s": 1.6, "lifetime_ps": 12, "percent_of_heat": 2.2}, {"branch": 3, "at": "q = (1/9, 1/9, 1/5)", "equivalent_wavevectors": 12, "frequency_cm-1": 42, "speed_km_per_s": 2.6, "lifetime_ps": 3.1, "percent_of_heat": 1.9}], "heat_capacity_weighted_anharmonic_linewidth_percent_of_frequency": 6.3, "that_linewidth_without_four_phonon_scattering_percent": 1.3, "cubic_forces_at_classical_thermal_displacements_percent_of_harmonic": 20, "four_phonon_percent_of_heat_carrying_phonons_scattering": 24, "tunnelling_percent_of_conductivity": 24}, "structure": {"cell": {"a": 5.972, "c": 9.681}, "sites": [["Rb", "2a", 0, 0, 0], ["Rb", "2b", "1/3", "2/3", 0.2291], ["Pd", "2b", "1/3", "2/3", 0.8476], ["F", "6c", 0.178, 0.822, 0.7385], ["F", "6c", 0.484, 0.516, 0.9626]], "relaxed_in": "r²SCAN", "starting_structure": "a calculated one from the Materials Cloud three-dimensional crystals database, as copied in the data set Massive Atomic Diversity"}, "ground_state": {"method": "r²SCAN", "program": "dft", "energy_above_hull_meV_per_atom": 0, "magnetic_order": "none"}, "notes_on_the_results": {"notes": ["The conductivity would be 47% higher without four-phonon scattering, and unchanged in the relaxation-time approximation.", "Our own correction for the longest sound waves, which phono3py's mesh samples poorly, gives 8% of the conductivity.", "The grains' walls are taken to scatter every phonon. The conductivity in grains includes 0.18 W/(m K) of tunnelling, which was calculated again with the walls' scattering added to the modes' widths. The values by axis within one grain include tunnelling.", "Tunnelling isn't calculated again for the mean values without four-phonon scattering and with one isotope of each element, but is held at 0.18 W/(m K).", "By the fitted force constants, the lowest optical mode at Γ is 43 cm⁻¹, moving the atoms mostly perpendicular to c, with 35% of its kinetic energy on Rb (22% on Rb2 and 13% on Rb1), 33% on F (19% on F1 and 14% on F2) and 32% on Pd; and the lowest mode of the waves that double the cell, at A, is 27 cm⁻¹, moving the atoms mostly perpendicular to c, with 42% of its kinetic energy on Rb (22% on Rb2 and 20% on Rb1), 30% on F (16% on F1 and 15% on F2) and 28% on Pd. Under 40 cm⁻¹ the fit can be off by tens of cm⁻¹, and can hide a weak instability. A mode can be low because its atoms are heavy, so these shares needn't show which atom is held most loosely.", "At 300 K its phonons are strongly damped. Heat then also shifts their frequencies, which is left out, and can change the value by a third or more.", "A separate calculation of its harmonic spectrum, by frozen waves, found no imaginary mode at its own wavevectors."]}, "run_times": {"this_property": ["Drawing of randomly displaced supercells: 2 s on 4 vCPUs (AMD EPYC).", "r²SCAN single point, 76 runs: from 8 s (72 atoms, 4 k-points) to 21 s (90 atoms, 6 k-points) on 16 vCPUs (AMD EPYC), summing to 15 min.", "r²SCAN single point, 6 runs (54 atoms, 4 k-points): 17 to 18 s each on 4 vCPUs (AMD EPYC), summing to 1.7 min.", "r²SCAN DFPT permittivity and Born charges with their ground state (18 atoms, 75 k-points, further k-points of its own for the field's response): 16 s on 16 vCPUs (AMD EPYC).", "phono3py and FourPhonon, phonon Boltzmann transport with three-phonon scattering and randomly sampled four-phonon processes, after a fit of force constants to given forces (18 atoms, 405 three-phonon q-points): 3.2 min on 16 vCPUs (AMD EPYC).", "Together these used 5.1 vCPU-hours."]}}